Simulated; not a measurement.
{"material": "amorphous Ge₀.₈Al₀.₂O₁.₉ on 4H-SiC", "family": "amorphous insulators on GaN and silicon carbide", "design": {"channel": "4H-SiC", "host": "Ge", "guest": "Al", "share": 0.2, "nitrogen": 0}, "what": "one periodic stack of amorphous Ge₀.₈Al₀.₂O₁.₉ and 4H-SiC(0001), with two interfaces", "formula": "Al8C120Ge32H24O88Si120", "method": "Quenched from the melt with the learned potential PET-MAD, and partly relaxed in r²SCAN with the channel's inner planes held. The barriers use this stack's line-up, HSE06 edges for the channel, and dielectric-dependent PBE0 edges for the vibrating glass. The channel is two mirrored halves, whose backs are capped with hydrogen and face each other across a gap.", "check_against_measurements": {"summary": "Barriers for holes were compared with 18 photoemission values from three groups, mostly of simple oxides on GaN. A change of insulator within one group's values was 0.63 eV off, against 1.03 eV for predicting no change, but among the metal oxides alone it was hardly better than predicting no change. Barriers for electrons failed the same check (1.6 eV off, no better than no change), and oxynitrides, the interface's own dipole and the other properties are unchecked.", "properties": {"barrier for holes": {"bar": "missed, with an error in a change of 0.63 eV, where 0.5 was allowed and predicting no change gives 1.03", "least_change_taken_as_resolved": "0.65 eV"}}, "failed": {"barrier for electrons": "an error in a change of 1.63 eV, against a bar of 0.50 and 1.60 for predicting no change"}}, "known_limit": "Against 12 measured cases on GaN and SiC, ten of this method's conduction edges were within about 0.8 eV, as often high as low. MgO's was about 3 eV too low, and that of an oxide of Al and Ti 1.5 eV too high. So a change in the barrier for electrons between insulators was no better than predicting none.", "caveats": ["By our own rule, a cell is partly crystallised if its cations' strongest Bragg peak is over half a perfect crystal's. Glassy ones have 0.15 to 0.4 of it, and some lie between.", "The hybrid's gaps of these glasses can miss those of real films by about 2 eV either way. Silica's is 9.9 eV against a measured 8.9 (Afanas'ev and Stesmans, 2000), and MgO's barriers on GaN are 2.3 eV for holes and 0.1 for electrons, against a measured 1.2 and 2.8 (Supardan and colleagues, 2019)."], "quench_ps": 13.8, "partly_crystallised": false, "strongest_bragg_peak_of_the_cations": 0.297, "barriers_ev": {"electrons": -1.067, "holes": 4.486}, "r2scan_gap_at_one_k_point_ev": 0.237, "largest_force_left_ev_angstrom": 0.06, "structure_from_learned_potential": {"lattice_angstrom": [[9.228, 5.328, 0.0], [-9.228, 5.328, 0.0], [0.0, 0.0, 49.056]], "sites_fractional": [["Si", 0.0021, 0.4999, 0.5581], ["Si", 0.1619, 0.8254, 0.5577], ["Si", 0.0002, 0.0006, 0.5586], ["Si", 0.1721, 0.337, 0.5605], ["Si", 0.3332, 0.6649, 0.5584], ["Si", 0.3334, 0.1634, 0.5597], ["Si", 0.4996, 0.5014, 0.558], ["Si", 0.6681, 0.835, 0.5589], ["Si", 0.4944, 0.9965, 0.5594], ["Si", 0.669, 0.3393, 0.5596], ["Si", 0.8307, 0.6677, 0.557], ["Si", 0.8336, 0.1654, 0.5592], ["C", 0.167, 0.6642, 0.5448], ["C", 0.3292, 0.9961, 0.5458], ["C", 0.1683, 0.1675, 0.547], ["C", 0.3338, 0.5, 0.5449], ["C", 0.5008, 0.834, 0.5463], ["C", 0.5, 0.3325, 0.5465], ["C", 0.6654, 0.6681, 0.5451], ["C", 0.8338, 0.0005, 0.5452], ["C", 0.6654, 0.1679, 0.5477], ["C", 0.8349, 0.5013, 0.5455], ["C", 0.9994, 0.8336, 0.5456], ["C", 0.001, 0.3321, 0.5468], ["Si", 0.1669, 0.6661, 0.507], ["Si", 0.3325, 0.9993, 0.5075], ["Si", 0.1672, 0.1673, 0.508], ["Si", 0.3331, 0.4998, 0.5073], ["Si", 0.5002, 0.8334, 0.5077], ["Si", 0.4997, 0.3329, 0.5078], ["Si", 0.666, 0.6671, 0.5071], ["Si", 0.8333, 0.0001, 0.5073], ["Si", 0.6664, 0.167, 0.5082], ["Si", 0.8334, 0.4998, 0.5072], ["Si", 1.0, 0.8337, 0.5072], ["Si", 0.0005, 0.333, 0.5079], ["C", 0.1667, 0.5, 0.4946], ["C", 0.3333, 0.8333, 0.4946], ["C", 0.1667, 1.0, 0.4946], ["C", 0.3333, 0.3333, 0.4946], ["C", 0.5, 0.6667, 0.4946], ["C", 0.5, 0.1667, 0.4946], ["C", 0.6667, 0.5, 0.4946], ["C", 0.8333, 0.8333, 0.4946], ["C", 0.6667, 1.0, 0.4946], ["C", 0.8333, 0.3333, 0.4946], ["C", 0.0, 0.6667, 0.4946], ["C", 0.0, 0.1667, 0.4946], ["Si", 0.1667, 0.5, 0.456], ["Si", 0.3333, 0.8333, 0.456], ["Si", 0.1667, 1.0, 0.456], ["Si", 0.3333, 0.3333, 0.456], ["Si", 0.5, 0.6667, 0.456], ["Si", 0.5, 0.1667, 0.456], ["Si", 0.6667, 0.5, 0.456], ["Si", 0.8333, 0.8333, 0.456], ["Si", 0.6667, 1.0, 0.456], ["Si", 0.8333, 0.3333, 0.456], ["Si", 0.0, 0.6667, 0.456], ["Si", 0.0, 0.1667, 0.456], ["C", 0.1667, 0.6667, 0.4431], ["C", 0.3333, 0.0, 0.4431], ["C", 0.1667, 0.1667, 0.4431], ["C", 0.3333, 0.5, 0.4431], ["C", 0.5, 0.8333, 0.4431], ["C", 0.5, 0.3333, 0.4431], ["C", 0.6667, 0.6667, 0.4431], ["C", 0.8333, 0.0, 0.4431], ["C", 0.6667, 0.1667, 0.4431], ["C", 0.8333, 0.5, 0.4431], ["C", 0.0, 0.8333, 0.4431], ["C", 0.0, 0.3333, 0.4431], ["Si", 0.1667, 0.6667, 0.4046], ["Si", 0.3333, 0.0, 0.4046], ["Si", 0.1667, 0.1667, 0.4046], ["Si", 0.3333, 0.5, 0.4046], ["Si", 0.5, 0.8333, 0.4046], ["Si", 0.5, 0.3333, 0.4046], ["Si", 0.6667, 0.6667, 0.4046], ["Si", 0.8333, 0.0, 0.4046], ["Si", 0.6667, 0.1667, 0.4046], ["Si", 0.8333, 0.5, 0.4046], ["Si", 0.0, 0.8333, 0.4046], ["Si", 0.0, 0.3333, 0.4046], ["C", 1.0, 0.5, 0.3919], ["C", 0.1667, 0.8333, 0.3919], ["C", 0.0, 0.0, 0.3919], ["C", 0.1667, 0.3333, 0.3919], ["C", 0.3333, 0.6667, 0.3919], ["C", 0.3333, 0.1667, 0.3919], ["C", 0.5, 0.5, 0.3919], ["C", 0.6667, 0.8333, 0.3919], ["C", 0.5, 1.0, 0.3919], ["C", 0.6667, 0.3333, 0.3919], ["C", 0.8333, 0.6667, 0.3919], ["C", 0.8333, 0.1667, 0.3919], ["Si", 1.0, 0.5, 0.3533], ["Si", 0.1667, 0.8333, 0.3533], ["Si", 0.0, 0.0, 0.3533], ["Si", 0.1667, 0.3333, 0.3533], ["Si", 0.3333, 0.6667, 0.3533], ["Si", 0.3333, 0.1667, 0.3533], ["Si", 0.5, 0.5, 0.3533], ["Si", 0.6667, 0.8333, 0.3533], ["Si", 0.5, 1.0, 0.3533], ["Si", 0.6667, 0.3333, 0.3533], ["Si", 0.8333, 0.6667, 0.3533], ["Si", 0.8333, 0.1667, 0.3533], ["C", 0.1667, 0.6667, 0.3405], ["C", 0.3333, 0.0, 0.3405], ["C", 0.1667, 0.1667, 0.3405], ["C", 0.3333, 0.5, 0.3405], ["C", 0.5, 0.8333, 0.3405], ["C", 0.5, 0.3333, 0.3405], ["C", 0.6667, 0.6667, 0.3405], ["C", 0.8333, 0.0, 0.3405], ["C", 0.6667, 0.1667, 0.3405], ["C", 0.8333, 0.5, 0.3405], ["C", 0.0, 0.8333, 0.3405], ["C", 0.0, 0.3333, 0.3405], ["H", 0.1667, 0.6667, 0.3187], ["H", 0.3333, 0.0, 0.3187], ["H", 0.1667, 0.1667, 0.3187], ["H", 0.3333, 0.5, 0.3187], ["H", 0.5, 0.8333, 0.3187], ["H", 0.5, 0.3333, 0.3187], ["H", 0.6667, 0.6667, 0.3187], ["H", 0.8333, 0.0, 0.3187], ["H", 0.6667, 0.1667, 0.3187], ["H", 0.8333, 0.5, 0.3187], ["H", 0.0, 0.8333, 0.3187], ["H", 0.0, 0.3333, 0.3187], ["Si", 0.9996, 0.5059, 0.9994], ["Si", 0.1678, 0.8393, 0.9994], ["Si", 0.9957, 0.0053, 0.998], ["Si", 0.1694, 0.3415, 0.9992], ["Si", 0.3334, 0.6707, 0.0004], ["Si", 0.3343, 0.172, 0.0001], ["Si", 0.4999, 0.5047, 0.0], ["Si", 0.6667, 0.8386, 0.9997], ["Si", 0.5002, 0.0054, 0.9999], ["Si", 0.6703, 0.3418, 0.9987], ["Si", 0.8336, 0.6705, 0.9997], ["Si", 0.8338, 0.1738, 0.0006], ["C", 0.1674, 0.6725, 0.0125], ["C", 0.3339, 0.0046, 0.0133], ["C", 0.165, 0.1705, 0.0114], ["C", 0.3338, 0.5044, 0.0137], ["C", 0.5004, 0.8384, 0.0125], ["C", 0.5009, 0.3378, 0.0124], ["C", 0.6667, 0.6719, 0.0125], ["C", 0.8328, 0.0047, 0.0131], ["C", 0.6662, 0.1718, 0.0124], ["C", 0.834, 0.5048, 0.0138], ["C", 0.001, 0.8406, 0.0116], ["C", 0.0018, 0.3387, 0.0124], ["Si", 0.1665, 0.6677, 0.051], ["Si", 0.3334, 0.0006, 0.0513], ["Si", 0.1659, 0.167, 0.0506], ["Si", 0.3332, 0.5005, 0.0514], ["Si", 0.5002, 0.8342, 0.0511], ["Si", 0.5005, 0.3342, 0.0509], ["Si", 0.6666, 0.6674, 0.051], ["Si", 0.8334, 0.0005, 0.0512], ["Si", 0.6665, 0.1678, 0.051], ["Si", 0.8333, 0.5006, 0.0512], ["Si", 0.0003, 0.8348, 0.0506], ["Si", 0.0005, 0.3344, 0.0509], ["C", 0.1667, 0.5, 0.064], ["C", 0.3333, 0.8333, 0.064], ["C", 0.1667, 1.0, 0.064], ["C", 0.3333, 0.3333, 0.064], ["C", 0.5, 0.6667, 0.064], ["C", 0.5, 0.1667, 0.064], ["C", 0.6667, 0.5, 0.064], ["C", 0.8333, 0.8333, 0.064], ["C", 0.6667, 1.0, 0.064], ["C", 0.8333, 0.3333, 0.064], ["C", 0.0, 0.6667, 0.064], ["C", 0.0, 0.1667, 0.064], ["Si", 0.1667, 0.5, 0.1027], ["Si", 0.3333, 0.8333, 0.1027], ["Si", 0.1667, 1.0, 0.1027], ["Si", 0.3333, 0.3333, 0.1027], ["Si", 0.5, 0.6667, 0.1027], ["Si", 0.5, 0.1667, 0.1027], ["Si", 0.6667, 0.5, 0.1027], ["Si", 0.8333, 0.8333, 0.1027], ["Si", 0.6667, 1.0, 0.1027], ["Si", 0.8333, 0.3333, 0.1027], ["Si", 0.0, 0.6667, 0.1027], ["Si", 0.0, 0.1667, 0.1027], ["C", 0.1667, 0.6667, 0.1155], ["C", 0.3333, 0.0, 0.1155], ["C", 0.1667, 0.1667, 0.1155], ["C", 0.3333, 0.5, 0.1155], ["C", 0.5, 0.8333, 0.1155], ["C", 0.5, 0.3333, 0.1155], ["C", 0.6667, 0.6667, 0.1155], ["C", 0.8333, 0.0, 0.1155], ["C", 0.6667, 0.1667, 0.1155], ["C", 0.8333, 0.5, 0.1155], ["C", 0.0, 0.8333, 0.1155], ["C", 0.0, 0.3333, 0.1155], ["Si", 0.1667, 0.6667, 0.154], ["Si", 0.3333, 0.0, 0.154], ["Si", 0.1667, 0.1667, 0.154], ["Si", 0.3333, 0.5, 0.154], ["Si", 0.5, 0.8333, 0.154], ["Si", 0.5, 0.3333, 0.154], ["Si", 0.6667, 0.6667, 0.154], ["Si", 0.8333, 0.0, 0.154], ["Si", 0.6667, 0.1667, 0.154], ["Si", 0.8333, 0.5, 0.154], ["Si", 0.0, 0.8333, 0.154], ["Si", 0.0, 0.3333, 0.154], ["C", 1.0, 0.5, 0.1667], ["C", 0.1667, 0.8333, 0.1667], ["C", 0.0, 0.0, 0.1667], ["C", 0.1667, 0.3333, 0.1667], ["C", 0.3333, 0.6667, 0.1667], ["C", 0.3333, 0.1667, 0.1667], ["C", 0.5, 0.5, 0.1667], ["C", 0.6667, 0.8333, 0.1667], ["C", 0.5, 1.0, 0.1667], ["C", 0.6667, 0.3333, 0.1667], ["C", 0.8333, 0.6667, 0.1667], ["C", 0.8333, 0.1667, 0.1667], ["Si", 1.0, 0.5, 0.2053], ["Si", 0.1667, 0.8333, 0.2053], ["Si", 0.0, 0.0, 0.2053], ["Si", 0.1667, 0.3333, 0.2053], ["Si", 0.3333, 0.6667, 0.2053], ["Si", 0.3333, 0.1667, 0.2053], ["Si", 0.5, 0.5, 0.2053], ["Si", 0.6667, 0.8333, 0.2053], ["Si", 0.5, 1.0, 0.2053], ["Si", 0.6667, 0.3333, 0.2053], ["Si", 0.8333, 0.6667, 0.2053], ["Si", 0.8333, 0.1667, 0.2053], ["C", 0.1667, 0.6667, 0.2182], ["C", 0.3333, 0.0, 0.2182], ["C", 0.1667, 0.1667, 0.2182], ["C", 0.3333, 0.5, 0.2182], ["C", 0.5, 0.8333, 0.2182], ["C", 0.5, 0.3333, 0.2182], ["C", 0.6667, 0.6667, 0.2182], ["C", 0.8333, 0.0, 0.2182], ["C", 0.6667, 0.1667, 0.2182], ["C", 0.8333, 0.5, 0.2182], ["C", 0.0, 0.8333, 0.2182], ["C", 0.0, 0.3333, 0.2182], ["H", 0.1667, 0.6667, 0.24], ["H", 0.3333, 0.0, 0.24], ["H", 0.1667, 0.1667, 0.24], ["H", 0.3333, 0.5, 0.24], ["H", 0.5, 0.8333, 0.24], ["H", 0.5, 0.3333, 0.24], ["H", 0.6667, 0.6667, 0.24], ["H", 0.8333, 0.0, 0.24], ["H", 0.6667, 0.1667, 0.24], ["H", 0.8333, 0.5, 0.24], ["H", 0.0, 0.8333, 0.24], ["H", 0.0, 0.3333, 0.24], ["Ge", 0.8159, 0.0147, 0.9519], ["Al", 0.3237, 0.2404, 0.733], ["O", 0.8376, 0.7603, 0.6608], ["O", 0.501, 0.5114, 0.5911], ["O", 0.326, 0.8722, 0.792], ["O", 0.7372, 0.5411, 0.6893], ["O", 0.8305, 0.5465, 0.8622], ["O", 0.1744, 0.2516, 0.8502], ["O", 0.3366, 0.6638, 0.9672], ["O", 0.6032, 0.0403, 0.8693], ["Ge", 0.2406, 0.9261, 0.7682], ["Ge", 0.3381, 0.0124, 0.9528], ["O", 0.788, 0.642, 0.8109], ["Ge", 0.3411, 0.5159, 0.9521], ["O", 0.3483, 0.1272, 0.7618], ["O", 0.3571, 0.0174, 0.687], ["Ge", 0.7345, 0.4658, 0.8938], ["O", 0.9271, 0.9684, 0.8429], ["O", 0.6787, 0.3634, 0.5933], ["O", 0.1152, 0.9711, 0.8823], ["O", 0.0529, 0.5516, 0.7201], ["Al", 0.5286, 0.0853, 0.6707], ["O", 0.935, 0.2157, 0.8175], ["O", 0.6169, 0.9327, 0.7877], ["O", 0.1583, 0.3518, 0.7786], ["O", 0.0764, 0.7656, 0.6818], ["O", 0.7521, 0.7707, 0.7647], ["Ge", 0.9201, 0.9494, 0.667], ["O", 0.9152, 0.6058, 0.6316], ["O", 0.8309, 0.1695, 0.9671], ["O", 0.8505, 0.0143, 0.6419], ["Ge", 0.8806, 0.7374, 0.7802], ["O", 0.5201, 0.1479, 0.6384], ["O", 0.4526, 0.3168, 0.7075], ["O", 0.9188, 0.2071, 0.8744], ["O", 0.8348, 0.6637, 0.9672], ["O", 0.8208, 0.6691, 0.5902], ["Al", 0.4674, 0.299, 0.7814], ["O", 0.5659, 0.682, 0.6868], ["O", 0.0628, 0.8876, 0.7773], ["O", 0.9882, 0.9975, 0.5921], ["Ge", 0.3065, 0.2171, 0.837], ["O", 0.5732, 0.461, 0.8908], ["O", 0.9241, 0.4817, 0.821], ["O", 0.2506, 0.8393, 0.7379], ["O", 0.3867, 0.5582, 0.6416], ["Ge", 0.7513, 0.1266, 0.8912], ["O", 0.9024, 0.6168, 0.7593], ["O", 0.182, 0.6492, 0.6416], ["Ge", 0.2341, 0.6796, 0.7249], ["O", 0.5858, 0.9565, 0.6737], ["O", 0.6838, 0.8498, 0.5925], ["O", 0.4725, 0.9839, 0.5923], ["Ge", 0.2885, 0.5979, 0.8473], ["O", 0.6934, 0.345, 0.736], ["O", 0.1865, 0.3603, 0.9659], ["O", 0.1788, 0.5275, 0.8174], ["O", 0.2808, 0.2713, 0.9043], ["Ge", 0.5476, 0.8254, 0.6972], ["Ge", 0.9147, 0.6204, 0.6694], ["Al", 0.4039, 0.4539, 0.8938], ["O", 0.3472, 0.0342, 0.9174], ["O", 0.6624, 0.3796, 0.7871], ["Al", 0.8425, 0.5167, 0.9531], ["O", 0.2067, 0.0426, 0.8241], ["O", 0.3275, 0.6524, 0.5913], ["O", 0.4882, 0.5064, 0.9669], ["Ge", 0.9836, 0.1552, 0.8463], ["O", 0.3766, 0.5199, 0.8624], ["O", 0.3084, 0.5789, 0.7382], ["Ge", 0.0085, 0.4118, 0.696], ["O", 0.8669, 0.061, 0.7535], ["O", 0.6869, 0.3598, 0.9661], ["O", 0.7689, 0.0291, 0.9178], ["O", 0.4158, 0.333, 0.8126], ["O", 0.8678, 0.9694, 0.6999], ["O", 0.198, 0.3573, 0.5931], ["O", 0.6243, 0.5076, 0.6394], ["Ge", 0.3912, 0.0536, 0.6146], ["Ge", 0.9633, 0.1167, 0.7229], ["O", 0.3348, 0.1627, 0.9666], ["O", 0.8604, 0.5442, 0.9182], ["Ge", 0.7455, 0.4637, 0.8217], ["Al", 0.6537, 0.6198, 0.6672], ["Ge", 0.809, 0.4302, 0.7624], ["O", 0.6596, 0.2393, 0.6861], ["O", 0.1645, 0.4302, 0.6801], ["Ge", 0.0874, 0.6532, 0.6132], ["O", 0.3708, 0.5495, 0.9183], ["O", 0.1443, 0.1702, 0.7259], ["Ge", 0.6302, 0.3574, 0.7037], ["O", 0.9195, 0.2442, 0.7106], ["O", 0.3384, 0.7211, 0.6923], ["Ge", 0.3224, 0.4951, 0.7678], ["O", 0.9909, 0.5104, 0.9669], ["O", 0.6292, 0.3021, 0.8371], ["O", 0.4084, 0.3914, 0.7581], ["O", 0.415, 0.7735, 0.8351], ["Ge", 0.7294, 0.522, 0.6122], ["O", 0.3368, 0.151, 0.593], ["O", 0.2405, 0.9227, 0.6339], ["O", 0.3924, 0.1694, 0.8656], ["Ge", 0.2752, 0.5885, 0.6622], ["Ge", 0.2023, 0.9395, 0.6681], ["Ge", 0.036, 0.3789, 0.7997], ["Ge", 0.8388, 0.0015, 0.6067], ["Ge", 0.07, 0.9311, 0.8477], ["O", 0.1076, 0.0357, 0.6662], ["Ge", 0.0094, 0.6016, 0.8497], ["O", 0.9201, 0.4575, 0.6719], ["O", 0.8353, 0.1519, 0.5927], ["O", 0.9234, 0.3683, 0.7721], ["Ge", 0.7022, 0.9032, 0.7595], ["O", 0.4375, 0.6444, 0.7874], ["O", 0.0055, 0.5028, 0.5916], ["Al", 0.3516, 0.5142, 0.6066], ["O", 0.0593, 0.7721, 0.8371], ["O", 0.6946, 0.2755, 0.8921], ["O", 0.4889, 0.0076, 0.9661], ["O", 0.5776, 0.8638, 0.732], ["Al", 0.5694, 0.1846, 0.8641], ["O", 0.1461, 0.801, 0.5909], ["O", 0.9731, 0.0114, 0.9641], ["O", 0.1844, 0.8577, 0.9657], ["Ge", 0.2738, 0.1138, 0.8965], ["O", 0.6736, 0.8559, 0.9661], ["O", 0.1474, 0.5991, 0.8679], ["Ge", 0.4437, 0.8043, 0.8]]}, "structure_after_r2scan": {"lattice_angstrom": [[9.228, 5.328, 0.0], [-9.228, 5.328, 0.0], [0.0, 0.0, 49.056]], "sites_fractional": [["Si", 0.0022, 0.4978, 0.5586], ["Si", 0.1621, 0.8227, 0.5578], ["Si", 0.9996, 0.9971, 0.5585], ["Si", 0.1702, 0.3321, 0.5601], ["Si", 0.3341, 0.6636, 0.5582], ["Si", 0.3319, 0.159, 0.5598], ["Si", 0.4985, 0.4973, 0.5561], ["Si", 0.6672, 0.8326, 0.5585], ["Si", 0.4939, 0.9933, 0.5592], ["Si", 0.6663, 0.3332, 0.5588], ["Si", 0.8294, 0.6631, 0.5576], ["Si", 0.8333, 0.1628, 0.5594], ["C", 0.1672, 0.6618, 0.545], ["C", 0.329, 0.9937, 0.5459], ["C", 0.1676, 0.1639, 0.5471], ["C", 0.3331, 0.4972, 0.5449], ["C", 0.5005, 0.8318, 0.5462], ["C", 0.4978, 0.3287, 0.546], ["C", 0.6648, 0.6652, 0.5451], ["C", 0.8335, 0.9981, 0.5454], ["C", 0.6648, 0.1641, 0.5477], ["C", 0.8341, 0.4978, 0.5459], ["C", 0.998, 0.8298, 0.5462], ["C", 0.0003, 0.3298, 0.5471], ["Si", 0.1669, 0.6657, 0.507], ["Si", 0.3323, 0.9988, 0.5074], ["Si", 0.167, 0.1664, 0.5079], ["Si", 0.333, 0.4994, 0.5069], ["Si", 0.5001, 0.8332, 0.5075], ["Si", 0.4991, 0.3319, 0.5073], ["Si", 0.6663, 0.6669, 0.5069], ["Si", 0.8333, 0.9998, 0.5072], ["Si", 0.6664, 0.1663, 0.508], ["Si", 0.8336, 0.4995, 0.5073], ["Si", 0.9995, 0.8327, 0.5073], ["Si", 0.0002, 0.3326, 0.5079], ["C", 0.1667, 0.5, 0.4946], ["C", 0.3333, 0.8333, 0.4946], ["C", 0.1667, 1.0, 0.4946], ["C", 0.3333, 0.3333, 0.4946], ["C", 0.5, 0.6667, 0.4946], ["C", 0.5, 0.1667, 0.4946], ["C", 0.6667, 0.5, 0.4946], ["C", 0.8333, 0.8333, 0.4946], ["C", 0.6667, 1.0, 0.4946], ["C", 0.8333, 0.3333, 0.4946], ["C", 0.0, 0.6667, 0.4946], ["C", 0.0, 0.1667, 0.4946], ["Si", 0.1667, 0.5, 0.456], ["Si", 0.3333, 0.8333, 0.456], ["Si", 0.1667, 1.0, 0.456], ["Si", 0.3333, 0.3333, 0.456], ["Si", 0.5, 0.6667, 0.456], ["Si", 0.5, 0.1667, 0.456], ["Si", 0.6667, 0.5, 0.456], ["Si", 0.8333, 0.8333, 0.456], ["Si", 0.6667, 1.0, 0.456], ["Si", 0.8333, 0.3333, 0.456], ["Si", 0.0, 0.6667, 0.456], ["Si", 0.0, 0.1667, 0.456], ["C", 0.1667, 0.6667, 0.4431], ["C", 0.3333, 0.0, 0.4431], ["C", 0.1667, 0.1667, 0.4431], ["C", 0.3333, 0.5, 0.4431], ["C", 0.5, 0.8333, 0.4431], ["C", 0.5, 0.3333, 0.4431], ["C", 0.6667, 0.6667, 0.4431], ["C", 0.8333, 0.0, 0.4431], ["C", 0.6667, 0.1667, 0.4431], ["C", 0.8333, 0.5, 0.4431], ["C", 0.0, 0.8333, 0.4431], ["C", 0.0, 0.3333, 0.4431], ["Si", 0.1667, 0.6667, 0.4046], ["Si", 0.3333, 0.0, 0.4046], ["Si", 0.1667, 0.1667, 0.4046], ["Si", 0.3333, 0.5, 0.4046], ["Si", 0.5, 0.8333, 0.4046], ["Si", 0.5, 0.3333, 0.4046], ["Si", 0.6667, 0.6667, 0.4046], ["Si", 0.8333, 0.0, 0.4046], ["Si", 0.6667, 0.1667, 0.4046], ["Si", 0.8333, 0.5, 0.4046], ["Si", 0.0, 0.8333, 0.4046], ["Si", 0.0, 0.3333, 0.4046], ["C", 1.0, 0.5, 0.3919], ["C", 0.1667, 0.8333, 0.3919], ["C", 0.0, 0.0, 0.3919], ["C", 0.1667, 0.3333, 0.3919], ["C", 0.3333, 0.6667, 0.3919], ["C", 0.3333, 0.1667, 0.3919], ["C", 0.5, 0.5, 0.3919], ["C", 0.6667, 0.8333, 0.3919], ["C", 0.5, 1.0, 0.3919], ["C", 0.6667, 0.3333, 0.3919], ["C", 0.8333, 0.6667, 0.3919], ["C", 0.8333, 0.1667, 0.3919], ["Si", 1.0, 0.5, 0.3533], ["Si", 0.1667, 0.8333, 0.3533], ["Si", 0.0, 0.0, 0.3533], ["Si", 0.1667, 0.3333, 0.3533], ["Si", 0.3333, 0.6667, 0.3533], ["Si", 0.3333, 0.1667, 0.3533], ["Si", 0.5, 0.5, 0.3533], ["Si", 0.6667, 0.8333, 0.3533], ["Si", 0.5, 1.0, 0.3533], ["Si", 0.6667, 0.3333, 0.3533], ["Si", 0.8333, 0.6667, 0.3533], ["Si", 0.8333, 0.1667, 0.3533], ["C", 0.1667, 0.6667, 0.3405], ["C", 0.3333, 0.0, 0.3405], ["C", 0.1667, 0.1667, 0.3405], ["C", 0.3333, 0.5, 0.3405], ["C", 0.5, 0.8333, 0.3405], ["C", 0.5, 0.3333, 0.3405], ["C", 0.6667, 0.6667, 0.3405], ["C", 0.8333, 0.0, 0.3405], ["C", 0.6667, 0.1667, 0.3405], ["C", 0.8333, 0.5, 0.3405], ["C", 0.0, 0.8333, 0.3405], ["C", 0.0, 0.3333, 0.3405], ["H", 0.1667, 0.6667, 0.3187], ["H", 0.3333, 0.0, 0.3187], ["H", 0.1667, 0.1667, 0.3187], ["H", 0.3333, 0.5, 0.3187], ["H", 0.5, 0.8333, 0.3187], ["H", 0.5, 0.3333, 0.3187], ["H", 0.6667, 0.6667, 0.3187], ["H", 0.8333, 0.0, 0.3187], ["H", 0.6667, 0.1667, 0.3187], ["H", 0.8333, 0.5, 0.3187], ["H", 0.0, 0.8333, 0.3187], ["H", 0.0, 0.3333, 0.3187], ["Si", 0.0002, 0.5032, 0.9998], ["Si", 0.167, 0.8358, 1.0], ["Si", 0.9968, 0.0027, 0.9988], ["Si", 0.1689, 0.3385, 0.9996], ["Si", 0.3334, 0.6684, 0.0004], ["Si", 0.3341, 0.1696, 0.0003], ["Si", 0.5004, 0.5025, 0.0004], ["Si", 0.6661, 0.8353, 0.0004], ["Si", 0.5012, 0.0029, 0.0006], ["Si", 0.6694, 0.3387, 0.9991], ["Si", 0.8337, 0.6686, 0.9998], ["Si", 0.8335, 0.1714, 0.0008], ["C", 0.1676, 0.6698, 0.0125], ["C", 0.3338, 0.0024, 0.0132], ["C", 0.1657, 0.1686, 0.0115], ["C", 0.3339, 0.5024, 0.0136], ["C", 0.5001, 0.8357, 0.0126], ["C", 0.5007, 0.3355, 0.0123], ["C", 0.6671, 0.6694, 0.0125], ["C", 0.8328, 0.0027, 0.0131], ["C", 0.6667, 0.17, 0.0125], ["C", 0.8341, 0.5028, 0.0137], ["C", 0.0007, 0.8378, 0.0118], ["C", 0.0016, 0.3363, 0.0124], ["Si", 0.1666, 0.6671, 0.0511], ["Si", 0.3334, 0.0003, 0.0514], ["Si", 0.1661, 0.1667, 0.0508], ["Si", 0.3332, 0.5002, 0.0515], ["Si", 0.4999, 0.8336, 0.0513], ["Si", 0.5004, 0.3337, 0.051], ["Si", 0.6667, 0.6669, 0.0511], ["Si", 0.8334, 0.0003, 0.0514], ["Si", 0.6666, 0.1675, 0.0511], ["Si", 0.8333, 0.5003, 0.0513], ["Si", 0.0001, 0.8342, 0.0508], ["Si", 0.0004, 0.3339, 0.051], ["C", 0.1667, 0.5, 0.064], ["C", 0.3333, 0.8333, 0.064], ["C", 0.1667, 1.0, 0.064], ["C", 0.3333, 0.3333, 0.064], ["C", 0.5, 0.6667, 0.064], ["C", 0.5, 0.1667, 0.064], ["C", 0.6667, 0.5, 0.064], ["C", 0.8333, 0.8333, 0.064], ["C", 0.6667, 1.0, 0.064], ["C", 0.8333, 0.3333, 0.064], ["C", 0.0, 0.6667, 0.064], ["C", 0.0, 0.1667, 0.064], ["Si", 0.1667, 0.5, 0.1027], ["Si", 0.3333, 0.8333, 0.1027], ["Si", 0.1667, 1.0, 0.1027], ["Si", 0.3333, 0.3333, 0.1027], ["Si", 0.5, 0.6667, 0.1027], ["Si", 0.5, 0.1667, 0.1027], ["Si", 0.6667, 0.5, 0.1027], ["Si", 0.8333, 0.8333, 0.1027], ["Si", 0.6667, 1.0, 0.1027], ["Si", 0.8333, 0.3333, 0.1027], ["Si", 0.0, 0.6667, 0.1027], ["Si", 0.0, 0.1667, 0.1027], ["C", 0.1667, 0.6667, 0.1155], ["C", 0.3333, 0.0, 0.1155], ["C", 0.1667, 0.1667, 0.1155], ["C", 0.3333, 0.5, 0.1155], ["C", 0.5, 0.8333, 0.1155], ["C", 0.5, 0.3333, 0.1155], ["C", 0.6667, 0.6667, 0.1155], ["C", 0.8333, 0.0, 0.1155], ["C", 0.6667, 0.1667, 0.1155], ["C", 0.8333, 0.5, 0.1155], ["C", 0.0, 0.8333, 0.1155], ["C", 0.0, 0.3333, 0.1155], ["Si", 0.1667, 0.6667, 0.154], ["Si", 0.3333, 0.0, 0.154], ["Si", 0.1667, 0.1667, 0.154], ["Si", 0.3333, 0.5, 0.154], ["Si", 0.5, 0.8333, 0.154], ["Si", 0.5, 0.3333, 0.154], ["Si", 0.6667, 0.6667, 0.154], ["Si", 0.8333, 0.0, 0.154], ["Si", 0.6667, 0.1667, 0.154], ["Si", 0.8333, 0.5, 0.154], ["Si", 0.0, 0.8333, 0.154], ["Si", 0.0, 0.3333, 0.154], ["C", 1.0, 0.5, 0.1667], ["C", 0.1667, 0.8333, 0.1667], ["C", 0.0, 0.0, 0.1667], ["C", 0.1667, 0.3333, 0.1667], ["C", 0.3333, 0.6667, 0.1667], ["C", 0.3333, 0.1667, 0.1667], ["C", 0.5, 0.5, 0.1667], ["C", 0.6667, 0.8333, 0.1667], ["C", 0.5, 1.0, 0.1667], ["C", 0.6667, 0.3333, 0.1667], ["C", 0.8333, 0.6667, 0.1667], ["C", 0.8333, 0.1667, 0.1667], ["Si", 1.0, 0.5, 0.2053], ["Si", 0.1667, 0.8333, 0.2053], ["Si", 0.0, 0.0, 0.2053], ["Si", 0.1667, 0.3333, 0.2053], ["Si", 0.3333, 0.6667, 0.2053], ["Si", 0.3333, 0.1667, 0.2053], ["Si", 0.5, 0.5, 0.2053], ["Si", 0.6667, 0.8333, 0.2053], ["Si", 0.5, 1.0, 0.2053], ["Si", 0.6667, 0.3333, 0.2053], ["Si", 0.8333, 0.6667, 0.2053], ["Si", 0.8333, 0.1667, 0.2053], ["C", 0.1667, 0.6667, 0.2182], ["C", 0.3333, 0.0, 0.2182], ["C", 0.1667, 0.1667, 0.2182], ["C", 0.3333, 0.5, 0.2182], ["C", 0.5, 0.8333, 0.2182], ["C", 0.5, 0.3333, 0.2182], ["C", 0.6667, 0.6667, 0.2182], ["C", 0.8333, 0.0, 0.2182], ["C", 0.6667, 0.1667, 0.2182], ["C", 0.8333, 0.5, 0.2182], ["C", 0.0, 0.8333, 0.2182], ["C", 0.0, 0.3333, 0.2182], ["H", 0.1667, 0.6667, 0.24], ["H", 0.3333, 0.0, 0.24], ["H", 0.1667, 0.1667, 0.24], ["H", 0.3333, 0.5, 0.24], ["H", 0.5, 0.8333, 0.24], ["H", 0.5, 0.3333, 0.24], ["H", 0.6667, 0.6667, 0.24], ["H", 0.8333, 0.0, 0.24], ["H", 0.6667, 0.1667, 0.24], ["H", 0.8333, 0.5, 0.24], ["H", 0.0, 0.8333, 0.24], ["H", 0.0, 0.3333, 0.24], ["Ge", 0.8181, 0.0076, 0.9533], ["Al", 0.3193, 0.2066, 0.7322], ["O", 0.8321, 0.7429, 0.6635], ["O", 0.5025, 0.5019, 0.5911], ["O", 0.3267, 0.8384, 0.792], ["O", 0.7343, 0.5161, 0.6893], ["O", 0.8222, 0.5087, 0.8626], ["O", 0.1629, 0.2161, 0.849], ["O", 0.3375, 0.6597, 0.9669], ["O", 0.5935, 0.012, 0.8705], ["Ge", 0.2396, 0.894, 0.7689], ["Ge", 0.3384, 0.0048, 0.9542], ["O", 0.7882, 0.6107, 0.8118], ["Ge", 0.3409, 0.51, 0.9528], ["O", 0.3448, 0.0935, 0.7619], ["O", 0.3524, 0.9956, 0.6881], ["Ge", 0.728, 0.4373, 0.8956], ["O", 0.9234, 0.9292, 0.8424], ["O", 0.6607, 0.3498, 0.5925], ["O", 0.1105, 0.9411, 0.883], ["O", 0.0451, 0.5231, 0.7203], ["Al", 0.5224, 0.0608, 0.6711], ["O", 0.9269, 0.1709, 0.8157], ["O", 0.6147, 0.8921, 0.7885], ["O", 0.1456, 0.318, 0.7762], ["O", 0.0753, 0.7473, 0.684], ["O", 0.7551, 0.7413, 0.7652], ["Ge", 0.9156, 0.932, 0.6666], ["O", 0.9331, 0.6235, 0.6329], ["O", 0.8293, 0.1631, 0.967], ["O", 0.8472, 0.998, 0.6417], ["Ge", 0.8804, 0.7054, 0.7812], ["O", 0.5116, 0.1295, 0.6397], ["O", 0.4498, 0.2908, 0.7073], ["O", 0.9047, 0.1705, 0.872], ["O", 0.8358, 0.6601, 0.9671], ["O", 0.8072, 0.653, 0.5911], ["Al", 0.461, 0.2668, 0.7815], ["O", 0.5579, 0.6532, 0.6882], ["O", 0.0631, 0.8544, 0.7789], ["O", 0.9879, 0.9937, 0.5922], ["Ge", 0.2997, 0.1844, 0.8376], ["O", 0.5646, 0.4264, 0.8913], ["O", 0.919, 0.4457, 0.8215], ["O", 0.2452, 0.8089, 0.7384], ["O", 0.3817, 0.5403, 0.6412], ["Ge", 0.7453, 0.0987, 0.8916], ["O", 0.9046, 0.5841, 0.7612], ["O", 0.1876, 0.6409, 0.6412], ["Ge", 0.2261, 0.6499, 0.7245], ["O", 0.5766, 0.9292, 0.6746], ["O", 0.682, 0.844, 0.5923], ["O", 0.4719, 0.9778, 0.5923], ["Ge", 0.2789, 0.5531, 0.847], ["O", 0.6827, 0.3226, 0.7365], ["O", 0.1858, 0.3554, 0.966], ["O", 0.1723, 0.4817, 0.8168], ["O", 0.267, 0.2431, 0.904], ["Ge", 0.5417, 0.7981, 0.6978], ["Ge", 0.9184, 0.6066, 0.6685], ["Al", 0.3971, 0.4249, 0.8954], ["O", 0.3474, 0.0175, 0.9182], ["O", 0.6557, 0.3498, 0.7877], ["Al", 0.8423, 0.5114, 0.9542], ["O", 0.2071, 0.0072, 0.8253], ["O", 0.3364, 0.6505, 0.5911], ["O", 0.4893, 0.5034, 0.9671], ["Ge", 0.9726, 0.114, 0.8455], ["O", 0.3699, 0.4795, 0.8624], ["O", 0.3015, 0.5512, 0.7384], ["Ge", 0.0003, 0.3875, 0.695], ["O", 0.8633, 0.0311, 0.7536], ["O", 0.6859, 0.3549, 0.9662], ["O", 0.7781, 0.0146, 0.9182], ["O", 0.4041, 0.2968, 0.8123], ["O", 0.8606, 0.9524, 0.6994], ["O", 0.199, 0.3505, 0.5927], ["O", 0.6184, 0.493, 0.6399], ["Ge", 0.3871, 0.0425, 0.6145], ["Ge", 0.9599, 0.0931, 0.723], ["O", 0.3344, 0.1568, 0.9664], ["O", 0.8579, 0.5287, 0.9185], ["Ge", 0.7414, 0.4305, 0.8228], ["Al", 0.6528, 0.599, 0.6685], ["Ge", 0.8008, 0.3974, 0.7628], ["O", 0.6577, 0.21, 0.6875], ["O", 0.1579, 0.4093, 0.6794], ["Ge", 0.0854, 0.6527, 0.6139], ["O", 0.3669, 0.5279, 0.9183], ["O", 0.1392, 0.1395, 0.7263], ["Ge", 0.6282, 0.3336, 0.7031], ["O", 0.9209, 0.2263, 0.7123], ["O", 0.3325, 0.6949, 0.6929], ["Ge", 0.3134, 0.4599, 0.7669], ["O", 0.9916, 0.5062, 0.9671], ["O", 0.62, 0.2683, 0.8373], ["O", 0.3994, 0.3555, 0.7579], ["O", 0.4054, 0.7292, 0.8347], ["Ge", 0.6629, 0.5015, 0.6067], ["O", 0.337, 0.1456, 0.5935], ["O", 0.2372, 0.9097, 0.6345], ["O", 0.386, 0.1436, 0.8665], ["Ge", 0.2676, 0.5685, 0.6614], ["Ge", 0.1978, 0.9189, 0.6689], ["Ge", 0.0251, 0.3373, 0.7992], ["Ge", 0.8373, 0.9953, 0.6062], ["Ge", 0.0685, 0.8963, 0.8486], ["O", 0.1029, 0.0157, 0.6676], ["Ge", 0.0015, 0.5627, 0.8508], ["O", 0.9157, 0.4383, 0.6712], ["O", 0.8348, 0.1473, 0.593], ["O", 0.9053, 0.3251, 0.7728], ["Ge", 0.7013, 0.8712, 0.7596], ["O", 0.4313, 0.604, 0.7873], ["O", 0.011, 0.5022, 0.5921], ["Al", 0.3451, 0.5068, 0.6062], ["O", 0.06, 0.7366, 0.8391], ["O", 0.6924, 0.2495, 0.8929], ["O", 0.491, 0.0033, 0.9665], ["O", 0.5738, 0.8316, 0.7329], ["Al", 0.5621, 0.157, 0.8655], ["O", 0.1493, 0.7999, 0.5911], ["O", 0.9757, 0.0066, 0.9646], ["O", 0.1828, 0.8514, 0.9661], ["Ge", 0.2657, 0.0872, 0.8977], ["O", 0.6731, 0.8498, 0.9665], ["O", 0.1379, 0.552, 0.8676], ["Ge", 0.4397, 0.7644, 0.8]]}, "definitions": "The barrier for holes is the channel's valence edge less the insulator's, and that for electrons is the insulator's conduction edge less the channel's. By our own rule, the glass's valence edge passes over one filled level for every 20 anions, which in oxides usually puts it 0.2 to 0.7 eV under the highest, and with nitrogen can put it further. Its conduction edge passes over up to as many empty levels that are spread over fewer than ten atoms.", "run_times": ["r²SCAN and HSE06 on the channel's crystal (8 atoms): 8 s on 16 vCPUs (Intel Xeon).", "melt, quench and vibrations of the glass with PET-MAD, 6 runs (116 atoms): 2,200 to 2,791 s each on 4 vCPUs (AMD EPYC).", "r²SCAN relaxation of the glass in the DFT code, 6 runs (116 atoms): 243 to 450 s each on 16 vCPUs (Intel Xeon).", "levels of the glass in the DFT code, once with HSE06 and twice with dielectric-dependent PBE0, 6 runs (116 atoms): 543 to 1,738 s each on 16 vCPUs (Intel Xeon).", "melt and quench of the insulator on the channel with PET-MAD, 10 runs (296 atoms): 843 to 3,537 s each on 16 vCPUs (AMD EPYC, Intel Xeon).", "r²SCAN relaxation of the stack in the DFT code, 10 runs (392 atoms): 202 to 500 s each on 16 vCPUs (Intel Xeon)."]}